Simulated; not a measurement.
{"formula": "Ti6ZnSe2", "space_group": "P-62m", "property": "relaxed structure and formation energy", "method": {"name": "r²SCAN", "program": "dft", "known_error": "On compounds other than oxides and halides in our tests, it missed measured formation enthalpies by 0.06 eV per atom and volumes by 1.6% on average. Its competing phases and elements may have used any of our builds. Put on one zero, their energies agreed within 0.13 meV per atom in nine of ten, but about one magnetic run in fifty ended in another state."}, "notes": ["A learned potential took the relaxation's first steps, and DFT finished it. No distortion of lower symmetry was looked for, except any that an order of spins or orbitals brings, so the crystal may be unstable against one.", "The hull is built from a list of measured and predicted phases of these elements, in the same method. Most of those were relaxed by a learned potential and then loosely by DFT, which in a few left the potential's cell as it was.", "In our tests the cohesive energies of 22 transition metals missed by 0.4 eV per atom on average, and a compound carries its elements' errors in proportion.", "The states at the Fermi level are averaged over about 0.1 eV.", "A label such as Ti1 counts that element's sites, in the structure's order.", "Our list of phases has no other structure of this formula, so none was compared."], "structure": {"cell": {"a": 6.816, "c": 3.585}, "sites": [["Ti", "3f", 0.4135, 0, 0], ["Ti", "3g", 0.7485, 0, 0.5], ["Zn", "1a", 0, 0, 0], ["Se", "2d", "1/3", "2/3", 0.5]], "relaxed_in": "r²SCAN", "before_relaxation": {"source": "a calculated one from the Alexandria database", "space_group": "P-62m", "cell": {"a": 6.861, "c": 3.582}, "sites": [["Ti", "3f", 0.4139, 0, 0], ["Ti", "3g", 0.747, 0, 0.5], ["Zn", "1a", 0, 0, 0], ["Se", "2d", "1/3", "2/3", 0.5]]}}, "values": {"formation_energy_eV_per_atom": -0.639, "energy_above_hull_meV_per_atom": 43, "cohesive_energy_eV_per_atom": 4.49, "band_gap_eV": 0.0, "states_at_fermi_level_per_eV_per_atom": 0.39, "unenhanced_sommerfeld_coefficient_mJ_per_K2_per_mol_of_atoms": 0.93, "density_g_per_cm3": 5.88, "volume_Å3_per_atom": 16.03, "magnetic_order": "none", "dimensions_of_bonding": 3, "is_polar": false, "nearest_neighbours_Å": {"Ti–Zn": 2.48, "Ti–Se": 2.6}, "neighbours": {"Ti1": "4 Se at 2.73 Å, 1 Zn at 2.82 Å and 6 Ti (2 at 2.90 and 4 at 3.04 Å)", "Ti2": "2 Zn at 2.48 Å, 2 Se at 2.60 Å and 8 Ti (2 at 2.90, 2 at 2.97 and 4 at 3.04 Å)", "Zn": "9 Ti (6 at 2.48 and 3 at 2.82 Å) [tricapped trigonal prism]", "Se": "9 Ti (3 at 2.60 and 6 at 2.73 Å)"}, "shortest_distances_of_other_pairs_Å": {"Zn–Zn": 3.58}, "lowest_mixture_of_other_formulas": [{"formula": "Ti45Se16", "space_group": "C2/m", "share_of_atoms": 0.521, "formation_energy_eV_per_atom": -0.739, "structure_is_from": "the Materials Project"}, {"formula": "Ti2Se", "space_group": "Pnnm", "share_of_atoms": 0.256, "formation_energy_eV_per_atom": -0.927, "structure_is_from": "the Materials Project"}, {"formula": "TiZn", "space_group": "P4/mmm", "share_of_atoms": 0.222, "formation_energy_eV_per_atom": -0.263, "structure_is_by_analogy": true}], "energy_above_that_mixture_meV_per_atom": 43}, "notes_on_the_results": {"notes": ["Through its 4 Se, Ti1 shares edges with 8 Ti, and corners with 16 Ti (Ti–Se–Ti 70 to 139°). Through its 2 Se, Ti2 shares edges with 2 Ti, and corners with 12 Ti (Ti–Se–Ti 70 to 139°). That count leaves out Zn.", "The formation energy is relative to ω-Ti (lower in r²SCAN than its usual form), hcp Zn and trigonal Se.", "No lower state came from starting with parallel or opposed spins."]}, "run_times": {"relaxation_and_ground_state": ["The learned potential PET-MAD, first guess at the structure, which DFT may not use (9 atoms): 12 s on 4 vCPUs (AMD EPYC).", "r²SCAN single point, 9 runs: from 11 s (9 atoms, 250 k-points, light settings) to 33 s (18 atoms, 5×5×5 k-mesh, spin-polarised, light settings) on 4 vCPUs (AMD EPYC), summing to 3.1 min.", "r²SCAN single point, 3 runs (18 atoms, 180 k-points, spin-polarised, light settings): 23 to 31 s each on 16 vCPUs (AMD EPYC), summing to 82 s.", "r²SCAN relaxation (9 atoms, 396 k-points, 7 steps): 27 s on 4 vCPUs (AMD EPYC).", "r²SCAN single point with band energies (9 atoms, 396 k-points, bands at 148 k-points): 13 s on 16 vCPUs (AMD EPYC).", "Together these used 40 vCPU-minutes."]}}